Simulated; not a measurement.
{"property": "migration barrier of a dopant or an impurity", "host": "ZnO", "host_structure": "wurtzite", "guest": "Sn", "defect": "interstitial Sn", "charge": 2, "unpaired_electrons": 0, "choice_of_charge": "A rough first look in r²SCAN tried the charges +4, +2 and 0, and set aside 0, for which it had no lowest form that held its carriers. This one was taken as the lowest of the rest over part of the gap. It needn't be the stable one at a given Fermi level.", "definition": "The highest point of the lowest path that was found on which the guest can travel without end in at least one direction, counted from the defect's lowest form (a form is a relaxed local minimum), at a fixed charge and spin. As for diffusion in equilibrium, the path needn't pass through that form, though a guest that starts there has to get out of it first. The guest may take a host atom's site while that atom stays beside it (within 3.3 Å for the lowest form, unless the path has a lower one, and about 4.7 Å on the way, or 0.3 Å more in the larger cell). It leaves out the energy to form the defect, and any trapping at others.", "method": "Plane-wave PAW DFT in our DFT code, on the host's r²SCAN lattice, with the supercell fixed and all atoms free. Forms were relaxed from many starts and joined by climbing-image elastic bands, in r²SCAN at 420 eV, in 96 sites with one mean-value k-point. The search then went on from its low forms and hops in 300 sites with one mean-value k-point. In all it took 164 relaxations and 150 bands in r²SCAN. r²SCAN's barrier is from single points on the deciding structures, at 520 eV with 2×2×2 k-points. HSE06's adds to each of those the change from r²SCAN to HSE06 in the 96-site cell, where both relaxed the forms and the bands. HSE06 had no search of its own. The barrier has no spin polarisation. Single points at 420 eV, with the searches' k-points, then tested the lowest form and the highest saddle against r²SCAN's triplet and, if that lay under 2.5 eV above, against a start with opposite spins. Warnings about magnetism can come from those. A charged cell has a uniform background, and no correction, which would nearly cancel in a barrier. There is no zero-point, thermal, spin–orbit or added dispersion term.", "known_errors": "Against measured barriers of interstitials, r²SCAN missed 13 in covalent semiconductors, mostly silicon, by 0.11 eV on average (at worst 0.75 too low); 5 of H, Li and He in TiO₂, SnO₂ and In₂O₃ by 0.42 eV on average (at worst 1.15 too low); and 10 loosely measured ones, most in nitrides, by 0.43 eV on average (at worst 1.15 too low). HSE06 did about as well. None was of a halogen or in HfO₂, ZrO₂ or Al₂O₃, and a measured barrier can include trapping or be along a harder direction. The search can miss a lower form or path. A second one, with other random starts and twice the effort, moved 3 of 97 barriers by over 0.1 eV. VASP, on the same structures, came within 0.02 eV of 18 r²SCAN barriers of closed-shell defects in hosts with a gap, on average, and 0.11 at worst.", "migration_barrier_eV": {"r2SCAN": 1.01, "HSE06": 1.07}, "r2SCAN_barrier_is_for_travel": "within the (0 0 1) plane", "directions": {"about": "These are r²SCAN's as relaxed, and those by extent count from form A. Directions and planes are in the conventional cell, and stand for their equivalents, which together may span more dimensions than one path does. All but the lowest had a lighter search, and so are upper bounds.", "r2SCAN_barriers_by_extent_of_travel_eV": {"within the (0 0 1) plane": 1.01, "in all three dimensions": 1.39}, "if_it_never_rests_on_a_host_site": {"r2SCAN_barrier_eV": 0.89, "from_a_form_whose_r2SCAN_energy_is_eV": 0.28, "which_is": "Sn 0.6 Å from a site of Zn, with a displaced Zn atom 2.5 Å from it. Nearest to the guest are 4 O at 2.04 to 2.14 Å and 1 Zn at 2.46 Å."}}, "path": {"about": "Structures and energies here are r²SCAN's as relaxed, before the final single points, and energies count from form A. A letter stands for all of a form's copies by symmetry, and a hop may be taken either way. Up to five of the lowest forms are listed, with those on the path. Other atoms than those named may lie well off their sites.", "forms": {"A": {"r2SCAN_energy_eV": 0.0, "is": "Sn on a site of Zn, with a displaced Zn atom 4.5 Å from it. Nearest to the guest are 3 O at 2.10 to 2.11 Å and 1 O at 2.59 Å."}, "B": {"r2SCAN_energy_eV": 0.27, "is": "Sn on a site of Zn, with a displaced Zn atom 2.6 Å from it. Nearest to the guest are 4 O at 2.02 to 2.13 Å."}, "C": {"r2SCAN_energy_eV": 0.28, "is": "Sn 0.6 Å from a site of Zn, with a displaced Zn atom 2.5 Å from it. Nearest to the guest are 4 O at 2.04 to 2.14 Å and 1 Zn at 2.46 Å."}, "D": {"r2SCAN_energy_eV": 0.29, "is": "Sn on a site of Zn, with a displaced Zn atom 3.6 Å from it. Nearest to the guest are 4 O at 2.08 to 2.22 Å."}, "E": {"r2SCAN_energy_eV": 0.51, "is": "Sn on a site of Zn, with a displaced Zn atom 3.1 Å from it. Nearest to the guest are 4 O at 2.05 to 2.08 Å."}, "F": {"r2SCAN_energy_eV": 0.57, "is": "Sn 0.5 Å from a site of Zn, with a displaced Zn atom 2.9 Å from it. Nearest to the guest are 4 O at 2.09 to 2.20 Å."}, "G": {"r2SCAN_energy_eV": 0.68, "is": "Sn 0.3 Å from a site of Zn, with a displaced Zn atom 2.9 Å from it. Nearest to the guest are 4 O at 2.09 to 2.26 Å."}, "H": {"r2SCAN_energy_eV": 0.74, "is": "Sn between the sites. Nearest to the guest are 3 O at 2.06 to 2.23 Å."}, "I": {"r2SCAN_energy_eV": 0.82, "is": "Sn between the sites. Nearest to the guest are 3 O at 2.02 to 2.18 Å."}, "J": {"r2SCAN_energy_eV": 0.94, "is": "Sn between the sites. Nearest to the guest are 3 O at 2.04 to 2.17 Å."}}, "hops": [{"hop": 1, "between": ["B", "D"], "largest_moves": "Zn by 2.3 Å and Zn by 2.3 Å", "r2SCAN_energies_along_it_eV": [0.27, 0.35, 0.41, 0.66, 0.84, 0.42, 0.29]}, {"hop": 2, "between": ["D", "G"], "largest_moves": "Zn by 2.0 Å and Zn by 1.7 Å", "r2SCAN_energies_along_it_eV": [0.29, 0.52, 0.74, 0.84, 0.77, 0.7, 0.68]}, {"hop": 3, "between": ["G", "J"], "largest_moves": "Zn by 1.4 Å and Sn by 1.1 Å", "r2SCAN_energies_along_it_eV": [0.68, 0.71, 0.87, 1.01, 0.97, 0.94], "is_the_highest": true}, {"hop": 4, "between": ["I", "J"], "largest_moves": "Zn by 0.8 Å and Sn by 0.5 Å", "r2SCAN_energies_along_it_eV": [0.82, 0.89, 0.96, 0.96, 0.94]}, {"hop": 5, "between": ["H", "I"], "largest_moves": "Zn by 0.6 Å and Sn by 0.5 Å", "r2SCAN_energies_along_it_eV": [0.74, 0.75, 0.78, 0.81, 0.82]}, {"hop": 6, "between": ["A", "B"], "largest_moves": "Zn by 2.4 Å and Zn by 1.7 Å", "r2SCAN_energies_along_it_eV": [0.0, 0.15, 0.3, 0.51, 0.53, 0.48, 0.27]}, {"hop": 7, "between": ["A", "A"], "largest_moves": "Zn by 0.9 Å and Zn by 0.9 Å", "r2SCAN_energies_along_it_eV": [0.0, 0.09, 0.15, 0.09, 0.0]}], "a_sequence_of_hops_that_repeats": [1, 2, 3, 4, 5, 5, 4, 3, 2, 1, 6, 7, 6], "at_the_highest_saddle": "Nearest to the guest are 2 O at 2.05 to 2.07 Å and 1 O at 2.54 Å."}, "r2SCAN_as_relaxed_by_sites_in_the_supercell_eV": {"96": 0.9, "300": 1.01, "96, for the larger cell's form and saddle": 0.96}, "structures": {"about": "The cells are the host's r²SCAN ones. The atoms are those within 4.5 Å of the guest, in Å from it, as r²SCAN relaxed them. The saddle needn't lie beside the lowest form.", "space_group": "P6_3mc (186)", "conventional_cell_ang": [[3.235, 0.0, 0.0], [-1.618, 2.802, 0.0], [0.0, 0.0, 5.211]], "supercell_ang": [[0.0, 0.0, -15.634], [8.088, -14.008, 0.0], [-8.088, -14.008, 0.0]], "lowest_form": ["Sn 0.00 0.00 0.00", "O -0.20 -1.99 -0.62", "O -1.83 0.81 -0.63", "O -0.23 -0.14 2.10", "O 2.11 1.13 -0.98", "Zn 1.45 0.84 2.68", "Zn 1.54 2.78 0.00", "Zn 3.19 -0.16 0.13", "Zn -1.77 2.73 -0.01", "O -0.17 -0.10 -3.25", "Zn 1.49 -2.92 0.00", "Zn 1.43 0.86 -2.82", "Zn -0.16 -1.99 -2.65", "Zn -1.81 0.85 -2.65", "Zn -1.86 0.85 2.66", "Zn -0.18 -2.05 2.66", "Zn -3.46 -0.14 0.01", "Zn -1.83 -2.94 0.01", "O 1.48 2.69 1.96", "O -0.11 3.61 -0.65", "O 3.07 -0.10 2.06", "O 3.09 -1.94 -0.64", "O -1.77 2.69 1.96", "O 1.46 -2.90 1.97", "O -3.42 -0.11 1.98", "O -1.79 -2.92 1.98", "O -3.41 -1.98 -0.64", "Zn -0.15 3.63 2.59", "Zn 3.10 -1.95 -2.62"], "highest_saddle": ["Sn 0.00 0.00 0.00", "O 0.72 -0.51 1.86", "O 0.68 1.54 -1.20", "O -0.86 2.01 1.30", "Zn 0.54 -1.97 -1.73", "Zn -1.11 2.42 -0.70", "O -1.34 -1.92 -1.55", "Zn -2.67 -0.69 -0.66", "Zn 0.80 1.46 2.35", "Zn -1.01 -1.63 2.21", "O -2.52 -0.67 1.35", "O -2.57 1.22 -1.23", "O 2.35 -1.67 -1.32", "Zn 2.39 2.29 -0.55", "Zn 0.66 1.20 -3.18", "Zn -2.57 1.21 2.03", "O 2.33 2.20 1.43", "Zn 2.36 -1.58 2.13", "O 0.62 -0.76 -3.65", "O -0.96 -3.42 1.43", "Zn -1.16 -3.62 -0.49", "Zn 3.88 -0.61 -0.59", "Zn -1.24 -1.67 -3.57", "O 3.89 -0.63 1.38", "O 3.90 1.25 -1.21", "Zn 2.40 -3.51 -0.49", "Zn -2.61 1.26 -3.23", "O 2.29 -3.42 1.44", "O 0.64 -4.18 -1.25", "O -0.95 2.15 -3.78", "O 0.68 1.28 4.23", "Zn 2.47 -1.60 -3.39", "O -0.98 4.20 -1.27"]}, "warnings_in_any_run_including_those_set_aside": {"cutoff_below_recommended": "The cutoff of 420 eV is below the recommended 500 eV.", "neb_end_point": "The first end point has a residual force of 0.212 eV/Å, so the barrier from this end point is underestimated.", "barrier_in_doubt": "The path is highest at an end point, so it has no barrier, to the accuracy of force_tolerance.", "lost_moment": "An atom or the cell lost its initial magnetic moment."}, "run_times": ["a first look at one charge, with several r²SCAN relaxations side by side, in our DFT code (97 atoms): 258 s on 16 vCPUs (AMD EPYC).", "a stretch of the search, which is many r²SCAN relaxations and elastic bands, in our DFT code, 10 runs (97 to 301 atoms): 3,109 to 6,923 s each on 16 vCPUs (AMD EPYC).", "r²SCAN single point, in our DFT code, 2 runs (97 atoms): 22 to 26 s each on 16 vCPUs (AMD EPYC).", "r²SCAN single point, at the higher cutoff and on the finer mesh, in our DFT code, 6 runs (301 atoms): 379 to 531 s each on 16 vCPUs (AMD EPYC).", "relaxations in r²SCAN and then in HSE06, in our DFT code (97 atoms): 115 s on 16 vCPUs (AMD EPYC).", "elastic bands in r²SCAN and then in HSE06, with their ends' relaxations, in our DFT code, 5 runs (97 atoms): 406 to 1,046 s each on 16 vCPUs (AMD EPYC).", "HSE06 single point, in our DFT code (97 atoms): 80 s on 16 vCPUs (AMD EPYC).", "r²SCAN single points that test a closed shell against spin-polarised states, in our DFT code (301 atoms): 1,044 s on 16 vCPUs (AMD EPYC).", "r²SCAN and HSE06 single points that test a closed shell against spin-polarised states, in our DFT code, 2 runs (97 atoms): 443 to 536 s each on 16 vCPUs (AMD EPYC)."]}